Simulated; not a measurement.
{"formula": "Be3Al2Si6O18", "space_group": "P6/mcc", "property": "the elastic constants, and the bulk, shear and Young's moduli", "method": {"name": "small strains, starting from the crystal as relaxed in MS2", "program": "VASP 6.6.1", "run_in": "MS2", "as_run": ["VASP strained the relaxed crystal, in MS2."], "in_general": "The cell is strained slightly along each independent direction, its atoms are relaxed, and the elastic constants are read from the stresses, in the ground state's own method and magnetic order. The moduli are Hill's means for a dense polycrystal at 0 K. They say how a perfect crystal gives at first, and nothing of when it yields or breaks. Our DFT code, VASP or ABINIT gives the forces and stresses, and our own scripts fit the constants to them. Outside our DFT code they also relax the atoms, and they correct VASP's stress for its cutoff."}, "notes": ["VASP strained the relaxed crystal, in MS2."], "structure": {"cell": {"a": 9.209, "c": 9.204}, "sites": [["Be", "6f", 0.5, 0, 0.25], ["Al", "4c", "1/3", "2/3", 0.25], ["Si", "12l", 0.1157, 0.3882, 0], ["O", "12l", 0.0737, 0.7637, 0], ["O", "24m", 0.1452, 0.4991, 0.1457]], "relaxed_in": "MS2", "starting_structure": "a measured one from the Crystallography Open Database"}, "values": {"bulk_modulus_in_GPa": 185, "shear_modulus_in_GPa": 77, "Young's_modulus_in_GPa": 204}, "notes_on_the_results": {"notes": ["Elastic constants in GPa (atoms relaxed under strains of about 1%, x along a and y in the plane of a and b): C₁₁ = 309, C₁₂ = 132, C₁₃ = 124, C₃₃ = 288, C₄₄ = 64.1.", "A polycrystal, by Hill's mean: bulk modulus 185 GPa, shear modulus 77.5 GPa, Young's modulus 204 GPa, Poisson's ratio 0.32."]}, "run_times": {"this_calculation": ["The learned potential PET-OMat, finite-difference Hessian to precondition DFT's relaxation, 5 runs (58 atoms): 9 to 31 s each on 4 vCPUs (AMD EPYC), summing to 88 s.", "VASP, MS2 relaxation in a fixed cell for the elastic constants, 3 runs (58 atoms, 4×4×4 k-mesh): from 12 min (2 steps) to 22 min (3 steps) on 16 vCPUs, summing to 53 min.", "VASP, MS2 relaxation in a fixed cell for the elastic constants, 2 runs (58 atoms, 4×4×4 k-mesh): 28 min (3 steps) and 41 min (4 steps) on 32 vCPUs (AMD EPYC).", "Together these used 51 vCPU-hours."]}}